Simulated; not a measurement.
{"formula": "CdNiPuO6", "space_group": "C2/c", "property": "effective masses", "method": {"name": "r²SCAN+U without spin–orbit coupling or phonons, as the bare bands' conductivity masses, averaged over each edge's carriers at 300 K", "program": "The DFT code and BoltzTraP2 26.3.1"}, "notes": ["A carrier's mass is the harmonic mean over directions.", "The distance to the next band is the least at one k-point, among the states within 0.1 eV of the edge.", "The moments are held in their order, which a real crystal may have lost at 300 K. Another order, even of nearly the same energy, can halve or double a heavy mass.", "Values are capped at 50 mₑ. A heavier mass is only rough, and the interpolation's noise can make it far too light.", "These masses can depend strongly on the U, and with the same U two codes differed by a quarter in one of our tests. Real carriers in such a crystal may hop as small polarons, which are left out.", "In reality an actinide's 5f bands are much changed by spin–orbit coupling and by correlation, which are left out, so the figures for any edge that is made of them are only a rough guide.", "Coordinates of k are in the reciprocal axes of the conventional cell.", "The remaining notes are on the crystal's structure and ground state.", "A partly filled 5f shell has several states in r²SCAN, and a calculation can end in one that is up to 0.1 eV per atom above the lowest, with another gap and another ranking of the magnetic orders. An order of the 5f electrons can distort a crystal far more here than it really does: in our tests it strained a cubic one by 3.5%.", "r²SCAN puts the filled 5f levels of plutonium too high and the empty ones too low, so the real gap may be much wider than r²SCAN's, as it was by 1.5 to 2 eV in our tests of three dioxides.", "With spin–orbit coupling a gap in r²SCAN+U is usually too narrow, so it needn't be nearer the real one than the gap without.", "r²SCAN+U can choose the wrong magnetic order, or give one to a crystal that really has none."], "caution": "Some of these results are doubtful; see the notes after them.", "values": {"electron_mass_mₑ": 9.5, "electron_masses_by_direction_mₑ": {"along b": 4.4, "at 2° from the normal to the bc plane": 12, "at 2° from c": "over 50"}, "electron_density_of_states_mass_mₑ": 8.7, "effective_density_of_conduction_states_at_300_K_per_cm3": 6.4e+20, "conduction_bottom_at": "Γ", "distance_to_the_next_conduction_band_of_its_spin_eV": 0.51, "hole_mass_mₑ": 6.5, "hole_masses_by_direction_mₑ": {"along a": 3.0, "along b": 12, "normal to the ab plane": 21}, "hole_density_of_states_mass_mₑ": 9.8, "effective_density_of_valence_states_at_300_K_per_cm3": 7.7e+20, "valence_top_at": "near k = (0.39, 0, −0.27)", "distance_to_the_next_valence_band_of_its_spin_eV": 0.08}, "structure": {"cell": {"a": 5.31, "b": 8.715, "c": 9.748, "beta": 91.54}, "sites": [["Cd", "4a", 0, 0, 0], ["Ni", "4e", 0, 0.3238, 0.25], ["Pu", "4e", 0, 0.6612, 0.25], ["O", "8f", 0.134, 0.4863, 0.3615], ["O", "8f", 0.1663, 0.1846, 0.8638], ["O", "8f", 0.1669, 0.1735, 0.3564]], "relaxed_in": "r²SCAN+U (U = 2.4 eV on Ni)", "starting_structure": "a calculated one from the Alexandria database"}, "ground_state": {"method": "r²SCAN+U", "program": "dft", "energy_above_hull_meV_per_atom": 77, "magnetic_order": "antiferromagnetic"}, "notes_on_the_results": {"notes": ["Electrons, whose edge lies at Γ: 4.40 mₑ along b, 12.4 at 2° from the normal to the bc plane and 120 at 2° from c, with a harmonic mean of 9.48. Their density-of-states mass, with all bands and valleys, is 8.65 mₑ. At the edge's own wavevector, the next band of its spin lies 0.57 eV higher. Among the states within 0.1 eV of the edge, that vertical distance falls to about 0.51 eV.", "The gap of these bands, 0.92 eV, is well under HSE06's, 2.43, so their edges may be other states than the real ones, or have other shapes.", "The remaining notes are on the crystal's structure and ground state.", "The crystal's relaxation began in space group P-31c with 18 atoms in the primitive cell, and didn't keep that symmetry.", "The ground state's moments on plutonium are the spins alone, without the orbital moments that spin–orbit coupling brings. The real moments on plutonium, and their order, may be quite different, or they may vanish."], "on_the_method": {"known_error": "We have no test on magnets or on bands as narrow as its electrons' and holes', whose masses depend strongly on the functional and the U, and whose real carriers often hop as small polarons."}}, "run_times": {"this_property": ["r²SCAN+U single point with band energies, 6 runs (18 atoms, 180 k-points, spin-polarised): from 86 s (bands at 1 k-point) to 5.0 min (bands at 295 k-points) on 16 vCPUs (Intel Xeon), summing to 19 min.", "BoltzTraP2, band interpolation and Boltzmann transport (18 atoms, 10 bands, 342 irreducible k-points): 8 s on 4 vCPUs (AMD EPYC).", "Together these used 5.0 vCPU-hours."]}}